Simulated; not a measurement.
{"formula": "Ba3Mg", "space_group": "Cmcm", "property": "orbital make-up of the electronic states", "method": {"name": "r²SCAN, with Löwdin's projections of the states", "program": "our DFT code", "known_error": "In our tests on 61 crystals, our DFT code and VASP agreed within 0.05 eV on a centre and 1 point on a share nine times in ten, but another choice of orbitals often changes a share by 10 to 60% of itself, and typically moves a centre by 0.1 eV, or by 0.3 for an early metal's d and 0.7 for a metal's p."}, "notes": ["Our DFT code projects the states on free atoms' orbitals, made orthogonal by Löwdin's method, and our own script averages over energy, so counts and shares are approximate.", "A shell's centre is the mean energy of the middle 80% of its filled states, over all its element's atoms, and its marks are the means around their 10% and 90% points. Its count includes its share of the bonds, so a formally empty shell has one too.", "Energies are from the Fermi level, and states are counted down to −17 eV. A shell may have gaps between its marks, so its centre is a mean and needn't be a level. Weight in a distant band can pull a mark far out, and the centre too.", "Densities of states are of both spins, and are converged to about 5%, except beside narrow peaks and in dips. Those at the Fermi level are averaged over about 0.1 eV, so beside a steep edge they take in its tail.", "The rest of the states lies in shells that aren't named, such as most elements' outer s, or in no orbital, as between the atoms. Most metals' empty p shells aren't projected on, so their neighbours' counts and shares take in part of that weight.", "The empty d shell of Ba is projected on for the shares, and not for the counts.", "The d shell of Ba is wide enough to take in part of the neighbours' states, so its weight at the Fermi level can be too high.", "These states are calculated without spin–orbit coupling, which would split Ba 5p."], "caution": "The crystal's structure or ground state is in some doubt; see the notes after the results.", "values": {"filled_shells": {"Ba 5p": {"electrons_per_atom": 6.0, "centre_eV": -14.62, "lower_mark_eV": -14.9, "upper_mark_eV": -14.4}}, "states_at_the_fermi_level_per_eV_per_atom": 0.84, "mean_states_per_eV_per_atom_in_ranges_from_the_fermi_level": {"−1.5 to 0 eV": 0.95, "−0.3 to 0 eV": 0.87, "0 to 0.3 eV": 1.13, "0 to 1.5 eV": 1.5}, "shares_at_the_fermi_level_percent": {"Ba 5d": 79, "the rest": 21}, "states_at_the_fermi_level_per_eV_per_atom_of_its_element": {"Ba 5d": 0.89}}, "structure": {"cell": {"a": 10.912, "b": 12.448, "c": 6.206}, "sites": [["Ba", "4c", 0, 0.1, 0.25], ["Ba", "8g", 0.1975, 0.3815, 0.25], ["Mg", "4c", 0, 0.7011, 0.25]], "relaxed_in": "r²SCAN", "starting_structure": "a calculated one from the Alexandria database"}, "ground_state": {"method": "r²SCAN", "program": "our DFT code", "energy_above_hull_meV_per_atom": 56, "magnetic_order": "ferrimagnetic", "kind_of_order_is_decided_in_this_method": false}, "notes_on_the_results": {"notes": ["Within 1.5 eV of the Fermi level the density of states, per eV and atom and averaged over about 0.1 eV, is highest (1.83) at +1.10 eV. Within 1.5 eV of the Fermi level it is lowest (0.59) at −1.00 eV.", "The remaining notes are on the crystal's structure and ground state.", "Started from a learned potential's guess instead, DFT relaxes the crystal into another form, with space group P6_3/mmc and 51.34 Å³ per atom, which is 12 meV per atom lower.", "Another structure of this formula, one from Alexandria in space group P4/mmm, lies 45 meV per atom below the crystal.", "DFT often gives a metal weak moments that the real one lacks, so this one's may not be real."]}, "run_times": {"this_property": ["Our DFT code, r²SCAN single point with density of states, 2 runs (8 atoms, 150 k-points, 704-point k-mesh for the density of states, spin-polarised): 1.7 min each on 16 vCPUs (Intel Xeon).", "Of these, the runs added for the analysis of the shells (methods run: r²SCAN) used 27 vCPU-minutes.", "Of these, the runs added for the analysis of the Fermi level (methods run: r²SCAN) used 27 vCPU-minutes.", "A calculation may also rest on runs that weren't added for it."]}}